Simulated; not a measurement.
{"formula": "Cu3SbS4", "space_group": "I-42m", "property": "a calculation that gave no result", "of": {"calculation": "a core-hole calculation", "settings": {"element": "S", "functional": "hse06"}}, "method": {"name": "a core-hole calculation in HSE06, for the crystal as relaxed in r²SCAN", "program": "dft"}, "notes": ["The remaining notes are on the crystal's structure and ground state.", "r²SCAN puts Cu's and Ag's filled d levels too high, so such a compound's gap is typically 0.6 to 1.1 eV too narrow, and can close."], "structure": {"cell": {"a": 5.371, "c": 10.741}, "sites": [["Cu", "2a", 0, 0, 0], ["Cu", "4d", 0, 0.5, 0.25], ["Sb", "2b", 0, 0, 0.5], ["S", "8i", 0.238, 0.238, 0.1317]], "relaxed_in": "r²SCAN", "starting_structure": "a measured one from the Crystallography Open Database"}, "ground_state": {"method": "r²SCAN", "program": "dft", "energy_above_hull_meV_per_atom": 15, "magnetic_order": "none"}, "notes_on_the_results": {"notes": ["The DFT code gave no binding energy for this hole."]}, "run_times": {"this_calculation": ["HSE06 single point (8 atoms, 128 k-points): 41 s on 16 vCPUs (AMD EPYC).", "HSE06 ΔSCF core-level binding energy from a ground state and a spin-polarised core-hole run (64 atoms, 16 k-points): 2.4 h on 32 vCPUs (Intel Xeon).", "Together these used 77 vCPU-hours."]}}